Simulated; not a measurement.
{"formula": "Rb3Hg2Br7", "space_group": "Cmmm", "property": "band gap", "method": {"name": "HSE06, without phonons or spin–orbit coupling, but for the values that name the coupling", "program": "dft", "known_error": "In our tests on 27 semiconductors to which it gave under 1 eV, HSE06 missed the measured gap by 0.2 eV on average."}, "notes": ["HSE06's band edges were sought on its k-mesh, at points where the ground state's bands lie at or near their edges, and where its own levels pointed to a narrower gap. So a place that symmetry doesn't fix is usually taken from those bands, and is only rough.", "The change that spin–orbit coupling makes to the gap is from HSE06 made self-consistent with it.", "Coordinates of k are in the reciprocal axes of the conventional cell."], "caution": "The crystal's structure or ground state is in some doubt; see the notes after the results.", "values": {"band_gap_eV": 0.7, "gap_type": "indirect", "valence_top_at": "near k = (0.37, 0, 0.5)", "conduction_bottom_at": "Γ", "least_direct_gap_eV": 1.68, "least_direct_gap_at": "Γ", "band_gap_with_spin_orbit_eV": 0.66, "least_direct_gap_with_spin_orbit_eV": 1.6}, "structure": {"cell": {"a": 5.652, "b": 26.739, "c": 5.468}, "sites": [["Rb", "2a", 0, 0, 0], ["Rb", "4i", 0, 0.1804, 0], ["Hg", "4j", 0, 0.395, 0.5], ["Br", "2c", 0.5, 0, 0.5], ["Br", "4i", 0, 0.4024, 0], ["Br", "4j", 0, 0.0965, 0.5], ["Br", "4j", 0, 0.2949, 0.5]], "relaxed_in": "r²SCAN+rVV10", "starting_structure": "a calculated one from the Alexandria database"}, "ground_state": {"method": "r²SCAN+rVV10", "program": "dft", "energy_above_hull_meV_per_atom": 55, "band_gap_eV": 0.23, "band_gap_with_spin_orbit_eV": 0.19, "magnetic_order": "none"}, "notes_on_the_results": {"notes": ["The remaining notes are on the crystal's structure and ground state.", "The crystal's strongest bonds, judged by their lengths, formed layers before its relaxation, and now form a three-dimensional network."]}, "run_times": {"this_property": ["HSE06 single point with band energies (12 atoms, 45 k-points, bands at 6 k-points): 36 s on 32 vCPUs (Intel Xeon).", "HSE06 single point with band energies (12 atoms, 15 k-points, bands at 1 k-point): 7 s on 16 vCPUs (Intel Xeon).", "HSE06+SOC single point with band energies (12 atoms, 15 k-points, bands at 1 k-point): 33 s on 32 vCPUs (Intel Xeon).", "Together these used 39 vCPU-minutes."]}}